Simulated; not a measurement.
{"formula": "Y2TiSnO7", "space_group": "Imma", "property": "orbital make-up of the electronic states", "method": {"name": "r²SCAN, with Löwdin's projections of the states", "program": "our DFT code", "known_error": "In our tests on 61 crystals, our DFT code and VASP agreed within 0.05 eV on a centre and 1 point on a share nine times in ten, but another choice of orbitals often changes a share by 10 to 60% of itself, and typically moves a centre by 0.1 eV, or by 0.3 for an early metal's d and 0.7 for a metal's p."}, "notes": ["Our DFT code projects the states on free atoms' orbitals, made orthogonal by Löwdin's method, and our own script averages over energy, so counts and shares are approximate.", "A shell's centre is the mean energy of the middle 80% of its filled states, over all its element's atoms, and its marks are the means around their 10% and 90% points. Its count includes its share of the bonds, so a formally empty shell has one too.", "What a shell has below the lowest energy that is counted, as in the 2s bands of N, O and F, is left out, so its count can be short.", "Energies are from the valence-band top, and states are counted down to −12 eV, or −17 for Sn 5s. A shell may have gaps between its marks, so its centre is a mean and needn't be a level. Weight in a distant band can pull a mark far out, and the centre too.", "The shares of the highest filled and the lowest empty state are means over any states that are degenerate with them. Those within 0.3 eV can differ, since a flatter band nearby can outweigh that state.", "The rest of the states lies in shells that aren't named, such as most elements' outer s, or in no orbital, as between the atoms. Most metals' empty p shells aren't projected on, so their neighbours' counts and shares take in part of that weight.", "The d shell of Y is wide enough to take in part of the neighbours' states, so its weight in the filled states can be too high.", "These states are calculated without spin–orbit coupling, which would split Sn 5p.", "The remaining notes are on the crystal's structure and ground state.", "In a wide-gap oxide of Ti, V, Nb, Ta, Mo or W, the gap in r²SCAN is typically 0 to 15% below the measured edge of absorption, by our tests."], "values": {"filled_shells": {"Y 4d": {"electrons_per_atom": 1.1, "centre_eV": -2.75, "lower_mark_eV": -4.2, "upper_mark_eV": -1.1}, "Ti 3d": {"electrons_per_atom": 1.9, "centre_eV": -3.05, "lower_mark_eV": -4.4, "upper_mark_eV": -1.4}, "Sn 5s": {"electrons_per_atom": 0.6, "centre_eV": -6.23, "lower_mark_eV": -6.8, "upper_mark_eV": -3.6}, "Sn 5p": {"electrons_per_atom": 0.9, "centre_eV": -3.84, "lower_mark_eV": -4.8, "upper_mark_eV": -1.7}, "O 2p": {"electrons_per_atom": 5.0, "centre_eV": -2.19, "lower_mark_eV": -4.3, "upper_mark_eV": -0.6}}, "shares_within_0.3_eV_of_the_valence_band_top_percent": {"O 2p": 96, "Y 4d": 2, "Ti 3d": 1, "the rest": 2}, "shares_within_0.3_eV_of_the_conduction_band_bottom_percent": {"Ti 3d": 84, "O 2p": 10, "Y 4d": 2, "Sn 5s": 2, "the rest": 3}, "shares_of_the_highest_filled_state_percent": {"O 2p": 98, "the rest": 2}, "shares_of_the_lowest_empty_state_percent": {"Ti 3d": 80, "O 2p": 9, "Sn 5s": 6, "Y 4d": 3, "the rest": 3}}, "structure": {"cell": {"a": 7.226, "b": 7.263, "c": 10.255}, "sites": [["Y", "4a", 0, 0, 0], ["Y", "4c", 0.25, 0.25, 0.25], ["Ti", "4b", 0, 0, 0.5], ["Sn", "4d", 0.25, 0.25, 0.75], ["O", "4e", 0, 0.25, 0.1265], ["O", "4e", 0, 0.25, 0.4303], ["O", "4e", 0, 0.25, 0.8435], ["O", "16j", 0.2039, 0.0354, 0.6246]], "relaxed_in": "r²SCAN", "starting_structure": "a calculated one from the Materials Project"}, "ground_state": {"method": "r²SCAN", "program": "our DFT code", "energy_above_hull_meV_per_atom": 10, "magnetic_order": "none"}, "run_times": {"this_property": ["Our DFT code, r²SCAN single point with density of states (22 atoms, 5×5×5 k-mesh, 11×11×11 k-mesh for the density of states): 39 s on 16 vCPUs (AMD EPYC)."]}}